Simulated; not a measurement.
{"material": "amorphous Be₀.₆Mg₀.₄O₀.₇₃N₀.₁₈ on monolayer MoS₂", "family": "amorphous insulators on monolayer channels", "design": {"channel": "MoS2", "host": "Be", "guest": "Mg", "share": 0.4, "nitrogen": 0.2}, "what": "band alignment of amorphous Be₀.₆Mg₀.₄O₀.₇₃N₀.₁₈ and monolayer MoS₂, as the mean of 16 stacks", "method": "A stack is periodic, with one perfect trigonal prismatic sheet of 12 formula units between the two faces of a film of the insulator. The film was melted and quenched alone by the learned potential PET-MAD, with every mass set to 25 u, and four hydrogens on each face, which extra anions balance (two H₂O in an oxide). Restraints kept it within 21 Å, the anions apart, and each hydrogen on an anion near its face. That potential, with D3's dispersion, laid the sheet on the film and set the stack's height. Then r²SCAN+rVV10 relaxed its atoms for up to about eight steps at Γ, and r²SCAN at one other k-point lined up the sheet and the film's middle by the potentials at their atoms. The insulator's edges are medians over 6 cells of the glass alone, which PET-MAD quenched and r²SCAN relaxed. They are from PBE0 with 1/ε∞ of exact exchange, in one snapshot of PET-MAD's zero-point and 300 K vibrations. The sheet is cut from the 2H crystal, as r²SCAN+rVV10 relaxes that. Its edges are the free sheet's in HSE06, each moved as spin–orbit coupling moves r²SCAN's. The code is our DFT code, but for the crystal, the spin–orbit shifts and the glass's ε∞, which are VASP's. The optical permittivity is from r²SCAN in VASP.", "check_against_measurements": {"summary": "This method failed its check, against 20 barriers for holes by photoemission on MoS₂ and WS₂ of one or more layers. A change of insulator was 1.31 eV off (root mean square), where 0.5 was allowed and predicting no change gives 1.28. The values were 1.0 eV off, and the worst, one each of TiO₂ and ZnO, 2.5 eV. Three changes of channel on silica were 0.95 eV off, against 0.57. Six conduction edges by internal photoemission were from 0.4 eV too low to 1.4 eV too high. These figures are from before hydrogen was tethered to the anions in the melt. The channel's gap, which the barrier for electrons subtracts, is unchecked, as are the density, the permittivity and the bonds.", "properties": {}}, "caveats": ["The barriers rest on the dipoles of the film's faces, which the potential and the assumed amount of hydrogen set, and the standard errors leave that out. The potential feels no long-range field, and nothing keeps a film unpolarised. So a stack's barriers are for the film's middle, between faces whose own can differ by 2 eV. An insulator that is grown on a sheet may meet it quite differently, and its screening of the sheet's gap isn't included.", "A stack has a gap if r²SCAN gives it over 0.3 eV at its one k-point. The others are averaged in, and the mean is unsound if they are the majority.", "By our own rule, a cell is partly crystallised if its cations' strongest Bragg peak is over half a perfect crystal's. Glassy ones have 0.15 to 0.4 of it, and some lie between.", "The hybrid's gaps of these glasses can miss those of real films by about 2 eV either way. Silica's is 9.9 eV against a measured 8.9 (Afanas'ev and Stesmans, 2000).", "The quick quench leaves defects in some films, such as molecules of water, or silicon with under four anions."], "percent_of_stacks_with_a_gap": 62.5, "channel_gap_ev": 2.088, "values": {"electron_barrier_ev": 3.146, "hole_barrier_ev": 0.142, "insulator_gap_ev": 5.377, "density_g_cm3": 2.557, "optical_permittivity": 3.029}, "standard_errors_of_sampling": {"electron_barrier_ev": 0.083, "hole_barrier_ev": 0.079, "insulator_gap_ev": 0.088, "density_g_cm3": 0.015, "optical_permittivity": 0.017}, "standard_deviation_between_stacks_ev": 0.218, "with_the_glass_edges_from": {"r2scan": {"electron_barrier_ev": 2.526, "hole_barrier_ev": -1.249}, "hse06": {"electron_barrier_ev": 2.69, "hole_barrier_ev": -0.573}, "dielectric_dependent_pbe0_at_rest": {"electron_barrier_ev": 3.248, "hole_barrier_ev": 0.274}}, "partly_crystallised_but_counted_with_the_rest": {"stacks": "0 of 16", "cells_of_the_glass": "0 of 6"}, "estimate_for_four_sheets": {"how": "No such stack was calculated. Four free sheets' edges are placed by the potentials at their outermost sheet's atoms, in the monolayer's line-up. They are from a 6×6 k-mesh, which can widen the gap by about 0.1 eV.", "electron_barrier_ev": 3.154, "hole_barrier_ev": 0.682, "channel_gap_ev": 1.541}, "definitions": "The barrier for holes is the channel's valence edge less the insulator's, and that for electrons is the insulator's conduction edge less the channel's. By our own rule, the glass's valence edge passes over one filled level for every 20 anions, which in oxides usually puts it 0.2 to 0.7 eV under the highest, and with nitrogen can put it further. Its conduction edge passes over up to as many empty levels that are spread over fewer than ten atoms.", "run_times": ["r²SCAN and HSE06 on the channel in our DFT code, 2 runs (3 to 12 atoms): 8 to 30 s each on 16 vCPUs (AMD EPYC, Intel Xeon).", "melt, quench and vibrations of the glass with PET-MAD, 6 runs (147 atoms): 3,149 to 3,360 s each on 4 vCPUs (AMD EPYC).", "r²SCAN relaxation of the glass in our DFT code, 6 runs (147 atoms): 102 to 812 s each on 16 vCPUs (AMD EPYC, Intel Xeon).", "levels of the glass in our DFT code, once with HSE06 and twice with dielectric-dependent PBE0, 6 runs (147 atoms): 258 to 689 s each on 16 vCPUs (AMD EPYC, Intel Xeon).", "melt and quench of the film with PET-MAD, 16 runs (174 atoms): 2,611 to 4,003 s each on 4 vCPUs (AMD EPYC).", "relaxation of the sheet on the film with PET-MAD and D3, 16 runs (210 atoms): 623 to 987 s each on 4 vCPUs (AMD EPYC).", "r²SCAN+rVV10 relaxation of the stack in our DFT code, 16 runs (210 atoms): 82 to 425 s each on 16 vCPUs (AMD EPYC, Intel Xeon)."]}